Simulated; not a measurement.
{"formula": "Sc2Se", "space_group": "C2/m", "property": "optical response and colour of a metal", "method": {"name": "r²SCAN", "program": "dft", "known_error": "In our tests on 21 metals, its reflectance near 633 nm missed the measured one by 4 percentage points in the median, but by 19 to 28 in copper, TiN and AuAl₂, and in an earlier test by 38 in VN."}, "notes": ["The spectrum is that of independent particles, without local fields or spin–orbit coupling. The free electrons' damping isn't calculated, but taken as 0.1 eV. The transitions between bands are smeared by 0.1 eV, and their lifetimes, which would smooth peaks and dips, are left out.", "A reflectance is a flat surface's at normal incidence, and the colour is that of its mirror reflection in daylight. They and ε are means over polarisations. The film is free-standing and has that mean ε, and the sunlight is AM1.5G. The sphere is far smaller than the wavelength, and a value for a range is a mean over photon energy.", "The lowest plasmon is taken as the first energy at which ε₁ rises through zero with an ε₂ under 2, or under 5 if that zero is sharp. The strongest peak of energy loss can lie far higher. Over 8 eV ε₁ often grazes zero, so the plasmon can be many eV wide, and another zero could have counted. Its energy hasn't been tested against measurement."], "caution": "The crystal's structure or ground state is in some doubt; see the notes after the results.", "structure": {"cell": {"a": 10.615, "b": 3.555, "c": 7.539, "beta": 118.88}, "sites": [["Sc", "4i", 0.0654, 0, 0.3421], ["Sc", "4i", 0.3506, 0, 0.9501], ["Se", "4i", 0.3345, 0, 0.3188]], "relaxed_in": "r²SCAN", "starting_structure": "a calculated one from the Alexandria database"}, "values": {"unscreened_plasma_energy_of_free_electrons_eV": 2.41, "least_unscreened_plasma_energy_over_polarisations_eV": 1.85, "polarisation_of_plasmon_and_onset": "in the direction in which the crystal conducts best", "lowest_plasmon_eV": 10.22, "interband_onset_eV": null, "reflectance_percent": {"450 nm": 36, "550 nm": 42, "633 nm": 42, "650 nm": 42}, "permittivity_at_633_nm": {"ε1": 4.2, "ε2": 13}, "interband_ε2": {"0.5 eV": 39, "0.75 eV": 30, "1 eV": 22, "1.25 eV": 13, "1.5 eV": 12, "2 eV": 13, "3 eV": 8.6, "5 eV": 6.2}, "colour_CIELAB": {"L*": 70, "a*": -1, "b*": 5, "C*": 6}, "sunlight_absorbed_by_an_opaque_piece_percent": 55, "daylight_through_a_10_nm_film_percent": 35, "width_of_hyperbolic_range_eV": 0.0, "absorption_of_a_small_sphere_in_water_um2_per_um3": {"400 to 700 nm": 18, "700 to 1350 nm": 7.8}, "mean_interband_ε2_from_800_to_2500_nm": 22}, "ground_state": {"method": "r²SCAN", "program": "dft", "energy_above_hull_meV_per_atom": 105, "magnetic_order": "none"}, "notes_on_the_results": {"notes": ["The free electrons' plasma energy is 2.41 eV (2.8 along b, 2.5 at 58° from c and 1.9 at 29° from a). The plasmon is given for light polarised in the direction in which the crystal conducts best. That polarisation's ε₁ first rises through zero at 0.76 eV, but with an ε₂ of 19 that is too damped to count as a plasmon. The lowest zero that is sharp, or has little loss, is the plasmon at 10.22 eV.", "For light polarised in the direction in which the crystal conducts best, the ε₂ of the transitions between bands is already over 1 at 0.3 eV, the lowest energy that is looked at, so no onset is given. A clear window, in which it stays under 1 just above the plasmon, is looked for only where the plasmon lies under 5 eV.", "At 633 nm, depending on the polarisation, the reflectance runs from 38 to 45%, a contrast of 7 points.", "The absorption of a small sphere of it in water has no strong, clear peak between 0.5 and 5 eV, but rises to 55 μm² per μm³ by 5 eV. The sphere's plasmon needs ε₁ near −3.5 and a small ε₂.", "From 0.3 eV, the lowest energy that is looked at, to 1.52 eV, ε₁ is negative for one polarisation and positive for another, and that is the widest of several such stretches. But to count as hyperbolic it has to be larger in size than ε₂ in both, and no such range is 0.05 eV wide. Within that stretch it comes nearest at 1.23 eV, where ε is −6.5 + 16i at 55° from c and 3.9 + 9.1i along b.", "The remaining notes are on the crystal's structure and ground state.", "Another structure of this formula, one built by analogy with a form of Sc₂Te, in space group Pnma, lies 79 meV per atom below the crystal."]}, "run_times": {"this_property": ["r²SCAN single point with independent-particle optics (6 atoms, 480 k-points, 240-point k-mesh for the optics, 96 bands, k·p interpolation between the k-points): 73 s on 4 vCPUs (AMD EPYC)."]}}